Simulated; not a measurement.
{"formula": "Na3Sc3CrO8", "space_group": "R-3m", "property": "band gap", "method": {"name": "HSE06, without phonons or spin–orbit coupling", "program": "dft", "known_error": "In our tests on 44 magnetic insulators of 3d metals, HSE06 missed the measured gap, mostly an edge of absorption, by 0.7 eV on average, and was usually too wide."}, "notes": ["Whether the gap is direct is judged in the zone of the magnetic cell, which is twice as large as the crystal's primitive cell and folds its bands.", "Excitations within a partly filled d shell can absorb light far below this gap.", "The remaining notes are on the crystal's structure and ground state.", "r²SCAN+U can choose the wrong magnetic order, or give one to a crystal that really has none."], "caution": "The crystal's structure or ground state is in some doubt; see the notes after the results.", "structure": {"cell": {"a": 6.185, "c": 16.249}, "sites": [["Na", "9d", 0.5, 0, 0.5], ["Sc", "9e", 0.5, 0, 0], ["Cr", "3a", 0, 0, 0], ["O", "6c", 0, 0, 0.2662], ["O", "18h", 0.1542, 0.8458, 0.0641]], "relaxed_in": "r²SCAN+U (U = 1 eV on Cr)", "starting_structure": "a calculated one from the Alexandria database"}, "values": {"band_gap_eV": 2.7, "gap_type": "indirect", "least_direct_gap_eV": 2.74, "sizes_of_the_largest_moments_within_atomic_spheres_μB": {"Cr": 1.73}}, "ground_state": {"method": "r²SCAN+U", "program": "dft", "energy_above_hull_meV_per_atom": 66, "band_gap_eV": 0.98, "magnetic_order": "antiferromagnetic", "kind_of_order_is_decided_in_this_method": false}, "notes_on_the_results": {"notes": ["The remaining notes are on the crystal's structure and ground state.", "The magnetic order is undecided, since the lowest states are too close to rank with confidence.", "The gap depends on the order: in r²SCAN+U and on the same k-points, another state, with a net moment of 2.0 μB per formula unit, has a gap that is 0.20 eV narrower."]}, "run_times": {"this_property": ["HSE06 single point with band energies (30 atoms, 24 k-points, bands at 7 k-points, spin-polarised): 4.7 min on 16 vCPUs (Intel Xeon)."]}}